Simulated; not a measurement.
{"formula": "CuAlTe2", "space_group": "I-42d", "property": "self-trapping of a carrier as a small polaron", "of": {"carrier": "electron"}, "method": {"name": "r²SCAN+rVV10 supercell at one k-point, searched from several distortions in PBEsol, with the carrier's self-interaction avoided by taking its energy from an orbital of the distorted, neutral cell and its forces from a run with a twentieth of it", "program": "VASP 6.6.1, with our DFT code for the permittivities", "known_error": "In 34 cases in oxides and halides, of which only three were free holes, it agreed with measurement on whether a carrier traps itself."}, "notes": ["A starting distortion around a single atom was calculated for Cu and Al, and for no other element.", "The values leave out spin–orbit coupling.", "The remaining notes are on the crystal's structure and ground state.", "r²SCAN+rVV10 puts Cu's and Ag's filled d levels too high, so such a compound's gap is typically 0.6 to 1.1 eV too narrow, and can close.", "With spin–orbit coupling a gap in r²SCAN+rVV10 is usually too narrow, so it needn't be nearer the real one than the gap without."], "values": {"trapping_energy_eV": 0.0}, "structure": {"cell": {"a": 6.014, "c": 11.955}, "sites": [["Cu", "4a", 0, 0, 0], ["Al", "4b", 0, 0, 0.5], ["Te", "8d", 0.2408, 0.25, 0.125]], "relaxed_in": "r²SCAN+rVV10", "starting_structure": "a calculated one from the Materials Project"}, "ground_state": {"method": "r²SCAN+rVV10", "program": "our DFT code", "energy_above_hull_meV_per_atom": 0, "magnetic_order": "none"}, "notes_on_the_results": {"notes": ["The supercell has 48 atoms, and its images lie 11.2 Å apart. In that cell, at one mean-value k-point, away from Γ, VASP relaxed three starting distortions with PBEsol, in which none bound the electron, and then the likeliest of them with r²SCAN+rVV10. In r²SCAN+rVV10, at that k-point, the undistorted cell's lowest empty orbital is 44% on Te, 30% on Cu and 26% on Al, counting only what lies within spheres about the atoms, which would miss much of it if it is s-like.", "No self-trapped electron was found. From the likeliest starting structure it spread too far to count as localised in both functionals, even when the forces that it exerts on the atoms were artificially increased. So the trapping energy is given as 0. A large polaron, wider than the cell, isn't ruled out."]}, "run_times": {"this_property": ["Our DFT code, r²SCAN single point, 2 runs (8 atoms): 8 s (75 k-points) and 12 s (200 k-points) on 4 vCPUs (AMD EPYC).", "Our DFT code, r²SCAN single point with band energies, 2 runs (8 atoms, 75 k-points): 7 s (bands at 27 k-points) and 10 s (bands at 49 k-points) on 4 vCPUs (AMD EPYC).", "Our DFT code, r²SCAN DFPT Γ-point phonons, permittivity and Born charges with their ground state (8 atoms, 75 k-points, 7×7×7 k-mesh for the density and further k-points of its own for the field's response): 46 s on 16 vCPUs (AMD EPYC).", "pydefect, finite-size charge corrections, 2 runs: 3 s each on 4 vCPUs (AMD EPYC)."]}}